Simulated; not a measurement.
{"formula": "LaCu4Ag8", "space_group": "I4/mmm", "property": "electric field gradients and quadrupole couplings", "method": {"name": "r²SCAN", "program": "dft", "known_error": "In our tests on 74 crystals, 83 quadrupole couplings of various elements lay typically 10% from the measured ones, and within 25% four times in five, though small ones can be far off."}, "notes": ["The gradients are for atoms at rest. Vzz is the tensor's principal value of largest size. A coupling is the size of eQVzz/h, for the isotope's tabulated quadrupole moment Q (Stone, IAEA, INDC(NDS)-0833, 2021). A site's number counts its element's sites in the structure's order."], "caution": "Some of these results are doubtful; see the notes after them.", "values": {"sites": {"La": {"Vzz_1e21_V_per_m2": -1.39, "asymmetry": 0.0, "isotope": "139La", "quadrupole_coupling_size_MHz": 6.91, "highest_NQR_line_MHz": 1.48}, "Cu": {"Vzz_1e21_V_per_m2": 2.92, "asymmetry": 0.79, "Vzz_axis": "at 60° to its shortest bond (to Cu)", "isotope": "63Cu", "quadrupole_coupling_size_MHz": 15.5, "highest_NQR_line_MHz": 8.53}, "Ag1": {"Vzz_1e21_V_per_m2": 6.25, "asymmetry": 0.27}, "Ag2": {"Vzz_1e21_V_per_m2": -7.21, "asymmetry": 0.11}}}, "structure": {"cell": {"a": 9.235, "c": 5.169}, "sites": [["La", "2a", 0, 0, 0], ["Cu", "8f", 0.25, 0.25, 0.25], ["Ag", "8i", 0.3492, 0, 0], ["Ag", "8j", 0.2782, 0.5, 0]], "relaxed_in": "r²SCAN", "starting_structure": "a calculated one from the Alexandria database"}, "ground_state": {"method": "r²SCAN", "program": "dft", "energy_above_hull_meV_per_atom": 39, "magnetic_order": "none"}, "notes_on_the_results": {"notes": ["By Löwdin's projections, Cu's d orbitals hold 9.82 electrons, and dxy + dx²−y² − (dxz + dyz)/2 − dz² is +0.01, with z along the axis of Vzz. These counts move charge from anions to cations, so they compare only between sites with like neighbours, and to about 0.03 electron. A positive imbalance makes Vzz more positive, but uneven p orbitals, which aren't counted, often outweigh it.", "At La, Ag1 and Ag2, a coarser mesh of k-points may change the gradient by up to a quarter, or by 0.04 × 10²¹ V/m² where it is small."]}, "run_times": {"this_property": ["r²SCAN single point with electric field gradients (13 atoms, 864 k-points): 14 s on 16 vCPUs (AMD EPYC).", "r²SCAN single point with electric field gradients (13 atoms, 384 k-points): 42 s on 4 vCPUs (Intel Xeon).", "r²SCAN single point (13 atoms, 384 k-points): 57 s on 4 vCPUs (Intel Xeon).", "Together these used 10 vCPU-minutes."]}}